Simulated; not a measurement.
{"formula": "Y3GaAl2", "space_group": "P-3m1", "property": "plasma frequency and Fermi velocity", "method": {"name": "r²SCAN", "program": "The DFT code and BoltzTraP2 26.3.1", "known_error": "In our tests on 28 metals, its plasma frequencies missed the measured ones by 13% in the median and were mostly too high, most of all in the magnets Fe and FeSn, at 1.7 and 2.6 times the measured."}, "notes": ["BoltzTraP2 interpolated the bands from 181 irreducible k-points. The sums over the Fermi surface are at 300 K, without spin–orbit coupling. The plasma frequency is Drude's, unscreened. All electrons are taken to have one mean free path λ, which isn't calculated. Correlations that make electrons heavier are left out."], "structure": {"cell": {"a": 5.073, "c": 6.222}, "sites": [["Y", "1a", 0, 0, 0], ["Y", "2d", "1/3", "2/3", 0.3422], ["Ga", "1b", 0, 0, 0.5], ["Al", "2d", "1/3", "2/3", 0.843]], "relaxed_in": "r²SCAN", "starting_structure": "a calculated one from the Alexandria database"}, "values": {"plasma_frequency_eV": 3.83, "rms_fermi_velocity_1e5_m_per_s": 6.25, "resistivity_times_mean_free_path_1e-16_ohm_m2": 23.0, "lowest_plasma_frequency_eV": 3.67, "highest_plasma_frequency_eV": 3.91, "resistivity_times_mean_free_path_along_best_axis_1e-16_ohm_m2": 22.7, "resistivity_times_mean_free_path_along_worst_axis_1e-16_ohm_m2": 23.8}, "ground_state": {"method": "r²SCAN", "program": "dft", "energy_above_hull_meV_per_atom": 76, "magnetic_order": "none"}, "notes_on_the_results": {"notes": ["The plasma frequency is 3.91 eV in the ab plane and 3.67 along c, with a root mean square of 3.83. On their own k-mesh, these sums have 0.33 states per eV and atom at the Fermi level.", "The resistivity times λ is 22.7 × 10⁻¹⁶ Ω m² in the ab plane and 23.8 along c, with a harmonic mean of 23.0."]}, "run_times": {"this_property": ["r²SCAN single point with band energies, 2 runs (6 atoms, 448 k-points): 9 s (bands at 62 k-points) and 10 s (bands at 181 k-points) on 4 vCPUs (AMD EPYC).", "r²SCAN single point with band energies (6 atoms, 448 k-points, bands at 320 k-points): 8 s on 16 vCPUs (AMD EPYC).", "BoltzTraP2, band interpolation and Boltzmann transport, 2 runs (6 atoms, 4 bands): 6 s (62 irreducible k-points) and 7 s (181 irreducible k-points) on 4 vCPUs (Intel Xeon).", "Together these used 4.3 vCPU-minutes."]}}